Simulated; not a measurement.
{"formula": "LaCu6Au6", "space_group": "Immm", "property": "Mössbauer parameters", "of": {"nucleus": "197Au"}, "method": {"name": "r²SCAN", "program": "dft", "known_error": "Those of linear gold(I) were 11 to 38% too small, and those of square-planar gold(III) up to 1.9 mm/s off, most of all where the measured one is near zero."}, "notes": ["Spin–orbit coupling is left out, which can move the gradients at and beside Au. In our tests it moved some heavy elements' by next to nothing, and Bi's in Bi₂Se₃ by over half.", "Where the asymmetry is near 1, the signs and Vzz's axis say little.", "The line was fitted to shifts from −1.47 to +2.45 mm/s, so one outside that range may be further off."], "values": {"sites": {"Au1": {"isomer_shift_mm_per_s": null, "quadrupole_splitting_mm_per_s": 1.65, "Vzz_1e21_V_per_m2": 13.9, "asymmetry": 0.88, "Vzz_axis": "along b (towards a neighbouring Au)"}, "Au2": {"isomer_shift_mm_per_s": null, "quadrupole_splitting_mm_per_s": -2.27, "Vzz_1e21_V_per_m2": -21.4, "asymmetry": 0.05, "Vzz_axis": "along c"}, "Au3": {"isomer_shift_mm_per_s": null, "quadrupole_splitting_mm_per_s": 1.96, "Vzz_1e21_V_per_m2": 18.4, "asymmetry": 0.12, "Vzz_axis": "along c (towards a neighbouring Au)"}}}, "structure": {"cell": {"a": 5.177, "b": 8.98, "c": 8.969}, "sites": [["La", "2a", 0, 0, 0], ["Cu", "4j", 0.5, 0, 0.2361], ["Cu", "8k", 0.25, 0.25, 0.25], ["Au", "4g", 0, 0.3453, 0], ["Au", "4h", 0, 0.3041, 0.5], ["Au", "4i", 0, 0, 0.3387]], "relaxed_in": "r²SCAN", "starting_structure": "a calculated one from the Alexandria database"}, "ground_state": {"method": "r²SCAN", "program": "dft", "energy_above_hull_meV_per_atom": 21, "magnetic_order": "none"}, "notes_on_the_results": {"notes": ["The parameters are for atoms at rest. Velocities are for the γ ray of 77.3 keV. The splitting has the sign of eQVzz, for the ground level's tabulated quadrupole moment Q of +547 mb (Stone, IAEA, INDC(NDS)-0833, 2021). A site's number counts its element's sites in the structure's order.", "At Au1 the isomer shift comes out as +2.44 mm/s.", "At Au2 the isomer shift comes out as +3.44 mm/s.", "At Au3 the isomer shift comes out as +2.81 mm/s.", "By Löwdin's projections in the DFT code, Au1's d orbitals hold 9.75 electrons, and dxy + dx²−y² − (dxz + dyz)/2 − dz² is +0.03, with z along the axis of Vzz; Au2's d orbitals hold 9.70 electrons, and dxy + dx²−y² − (dxz + dyz)/2 − dz² is +0.01, with z along the axis of Vzz; Au3's d orbitals hold 9.74 electrons, and dxy + dx²−y² − (dxz + dyz)/2 − dz² is +0.03, with z along the axis of Vzz. These counts move charge from anions to cations, so they compare only between sites with like neighbours, and to about 0.03 electron. A positive imbalance makes Vzz more positive, but uneven p orbitals, which aren't counted, often outweigh it.", "The isomer shift is against a source in Pt, from the density at the nucleus by a straight line that is fitted to the measured shifts of 12 sites. It misses those by nearly a fifth of their range, so the shift isn't given as a value."]}, "run_times": {"this_property": ["r²SCAN single point with electric field gradients (13 atoms, 864 k-points): 3.5 min on 4 vCPUs (Intel Xeon).", "r²SCAN single point with electric field gradients on a coarser k-mesh as a check (13 atoms, 500 k-points): 1.9 min on 4 vCPUs (Intel Xeon).", "r²SCAN single point (13 atoms, 500 k-points): 16 s on 16 vCPUs (AMD EPYC).", "Together these used 26 vCPU-minutes."]}}